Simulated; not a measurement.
{"formula": "Nb6Ni7", "space_group": "R-3m", "property": "electric field gradients and quadrupole couplings", "method": {"name": "r²SCAN", "program": "our DFT code", "known_error": "In our tests on 74 crystals, none a known magnet or with a U, 83 quadrupole couplings lay typically 10% from the measured ones, but small ones can be far off, and in four salts with nearly degenerate d orbitals Fe's Mössbauer splittings were mostly 1.6 to 3 times too large."}, "notes": ["The gradients are for atoms at rest. Vzz is the tensor's principal value of largest size. A coupling is the size of eQVzz/h, for the isotope's tabulated quadrupole moment Q (Stone, IAEA, INDC(NDS)-0833, 2021). A site's number counts its element's sites in the structure's order.", "The gradients are those of the magnetic state, whose order, uneven filling of the orbitals or slight distortion can give a site a gradient or an asymmetry that the structure's symmetry forbids. Where it makes a site's atoms differ, the largest is given. An NQR line leaves out the hyperfine field of that order, which would split it.", "The remaining notes are on the crystal's structure and ground state.", "r²SCAN can give a metal moments that are too large, or that the real one lacks, and can choose the wrong order."], "caution": "Some of these results are doubtful; see the notes after them.", "values": {"sites": {"Nb1": {"Vzz_1e21_V_per_m2": -8.75, "asymmetry": 0.0, "Vzz_axis": "along c", "isotope": "93Nb", "quadrupole_coupling_size_MHz": 67.7, "highest_NQR_line_MHz": 11.3}, "Nb2": {"Vzz_1e21_V_per_m2": 1.3, "asymmetry": 0.0, "Vzz_axis": "along c (towards a neighbouring Nb)", "isotope": "93Nb", "quadrupole_coupling_size_MHz": 10.1, "highest_NQR_line_MHz": 1.68}, "Nb3": {"Vzz_1e21_V_per_m2": 6.66, "asymmetry": 0.0, "Vzz_axis": "along c (towards a neighbouring Nb)", "isotope": "93Nb", "quadrupole_coupling_size_MHz": 51.5, "highest_NQR_line_MHz": 8.59}, "Ni1": {"Vzz_1e21_V_per_m2": -1.24, "asymmetry": 0.0, "isotope": "61Ni", "quadrupole_coupling_size_MHz": 4.87, "highest_NQR_line_MHz": 2.43}, "Ni2": {"Vzz_1e21_V_per_m2": -1.1, "asymmetry": 0.82, "isotope": "61Ni", "quadrupole_coupling_size_MHz": 4.31, "highest_NQR_line_MHz": 2.39}}}, "structure": {"cell": {"a": 4.842, "c": 26.326}, "sites": [["Nb", "6c", 0, 0, 0.1686], ["Nb", "6c", 0, 0, 0.3446], ["Nb", "6c", 0, 0, 0.4506], ["Ni", "3a", 0, 0, 0], ["Ni", "18h", 0.1661, 0.8339, 0.9241]], "relaxed_in": "r²SCAN", "starting_structure": "a calculated one from the Materials Project"}, "ground_state": {"method": "r²SCAN", "program": "our DFT code", "energy_above_hull_meV_per_atom": 17, "magnetic_order": "antiferromagnetic", "kind_of_order_is_decided_in_this_method": false}, "notes_on_the_results": {"notes": ["By Löwdin's projections, Nb1's d orbitals hold 4.40 electrons, and dxy + dx²−y² − (dxz + dyz)/2 − dz² is +0.04, with z along the axis of Vzz; Nb2's d orbitals hold 4.43 electrons, and dxy + dx²−y² − (dxz + dyz)/2 − dz² is +0.03, with z along the axis of Vzz; Nb3's d orbitals hold 4.42 electrons, and dxy + dx²−y² − (dxz + dyz)/2 − dz² is −0.27, with z along the axis of Vzz. These counts move charge from anions to cations, so they compare only between sites with like neighbours, and to about 0.03 electron. A positive imbalance makes Vzz more positive, but uneven p orbitals, which aren't counted, often outweigh it.", "The gradient at Ni1 and Ni2 is less sure than the known error says. In our repeats of gradients over 0.3 × 10²¹ V/m² that passed our other checks, our DFT code's and VASP's sizes differed by over a quarter at 17 of 48 sites of Ni and 12 of 44 of Ir, against 4% of all others.", "At Ni1 and Ni2, a coarser mesh of k-points may change the gradient by up to a quarter, or by 0.04 × 10²¹ V/m² where it is small.", "Where the asymmetry is near 1, Vzz's sign and axis say little.", "The remaining notes are on the crystal's structure and ground state.", "The magnetic order is undecided, since the lowest states are too close to rank with confidence."]}, "run_times": {"this_property": ["Our DFT code, r²SCAN single point with electric field gradients, 2 runs (26 atoms, spin-polarised): 2.3 min (169 k-points) and 3.5 min (289 k-points) on 16 vCPUs (Intel Xeon).", "Our DFT code, r²SCAN single point (26 atoms, 256 k-points, spin-polarised): 8.1 min on 16 vCPUs (Intel Xeon).", "Together these used 3.7 vCPU-hours."]}}